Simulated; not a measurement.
{"formula": "K8Pd3H8", "space_group": "C2/m", "property": "spin–orbit splittings at the band edges", "method": {"name": "r²SCAN with spin–orbit coupling", "program": "dft", "known_error": "In our tests on 11 semiconductors with no atom heavier than tellurium, r²SCAN's split-off energies were typically 5% under the measured ones (in Carrier and Wei, arXiv:cond-mat/0403409), while its gaps are usually too narrow, and its spin splittings have had only one test against measurement (Sakano et al., arXiv:1205.3005)."}, "notes": ["The bands, and so the gap, were made self-consistent with spin–orbit coupling, with no atom moved.", "The crystal has an inversion, which with time reversal keeps every level twofold, so no band's spins are split.", "Coordinates of k are in the reciprocal axes of the conventional cell."], "values": {"r²SCAN_gap_without_the_coupling_eV": 1.01, "r²SCAN_gap_with_the_coupling_eV": 0.99, "valence_top_at": "near k = (0.56, 0.35, 0.17)", "conduction_bottom_at": "zone-boundary point k = (0.5, 0.5, 0)", "valence_spin_splitting_meV": 0, "valence_spin_splitting_coefficient_α_eV_Å": 0, "conduction_spin_splitting_meV": 0, "conduction_spin_splitting_coefficient_α_eV_Å": 0}, "structure": {"cell": {"a": 20.379, "b": 5.431, "c": 7.99, "beta": 109.59}, "sites": [["K", "4i", 0.1109, 0, 0.4321], ["K", "4i", 0.1677, 0, 0.9479], ["K", "4i", 0.2895, 0, 0.7056], ["K", "4i", 0.4734, 0, 0.2254], ["Pd", "2a", 0, 0, 0], ["Pd", "4i", 0.3208, 0, 0.3116], ["H", "4i", 0.0202, 0, 0.8133], ["H", "4i", 0.2345, 0, 0.3215], ["H", "4i", 0.3221, 0, 0.0942], ["H", "4i", 0.3878, 0, 0.5138]], "relaxed_in": "r²SCAN", "starting_structure": "a calculated one from the Alexandria database"}, "ground_state": {"method": "r²SCAN", "program": "dft", "energy_above_hull_meV_per_atom": 36, "magnetic_order": "none"}, "notes_on_the_results": {"notes": ["Without the coupling, neither edge is a threefold level that lies clear of the other bands, so no split-off energy is given.", "The remaining notes are on the crystal's structure and ground state.", "At its size, the gap in r²SCAN is typically 20 to 40% too narrow, by our tests, and can be under half the real one."]}, "run_times": {"this_property": ["r²SCAN+SOC single point with band energies (19 atoms, 24 k-points, with a search for the band edges over many further k-points): 27 s on 16 vCPUs (Intel Xeon)."]}}